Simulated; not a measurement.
{"formula": "CaSn5Se6", "space_group": "C2/m", "property": "refractive index and optical absorption", "method": {"name": "r²SCAN+rVV10 by independent particles, moved to HSE06's gap, without excitons, local fields, phonons or spin–orbit coupling", "program": "dft", "known_error": "In our tests on 54 crystals with direct gaps over 1.2 eV, it missed the refractive index measured below the gap by 3% on average, while Abbe numbers were about a quarter too high, and absorption near the edge was often only half the measured."}, "notes": ["Coordinates of k are in the reciprocal axes of the conventional cell."], "caution": "Some of these results are doubtful; see the notes after them.", "structure": {"cell": {"a": 7.338, "b": 12.709, "c": 7.345, "beta": 109.46}, "sites": [["Ca", "2a", 0, 0, 0], ["Sn", "2d", 0, 0.5, 0.5], ["Sn", "4g", 0, 0.3305, 0], ["Sn", "4h", 0, 0.1631, 0.5], ["Se", "4i", 0.2458, 0, 0.7501], ["Se", "8j", 0.2461, 0.1648, 0.2457]], "relaxed_in": "r²SCAN+rVV10", "starting_structure": "a calculated one from the Alexandria database"}, "values": {"refractive_index_at_long_wavelengths": 4.68, "electronic_permittivity": 21.9, "refractive_index_at_589_nm": 4.89, "refractive_index_at_589_nm_by_polarisation": {"at 6° from c": 4.77, "along b": 4.89, "nearly perpendicular to the bc plane": 5.02}, "birefringence_at_long_wavelengths": 0.185, "birefringence_at_589_nm": 0.244, "abbe_number": null, "onset_of_direct_absorption_at_1_per_μm_eV": 0.65, "onset_above_band_gap_eV": 0.27, "onset_of_direct_absorption_at_10_per_μm_eV": 1.2, "direct_absorption_at_589_nm_per_μm": 61, "efficiency_of_an_ideal_solar_cell_0.5_μm_thick_by_direct_absorption_percent": 8.3}, "ground_state": {"method": "r²SCAN+rVV10", "program": "dft", "energy_above_hull_meV_per_atom": 54, "magnetic_order": "none"}, "notes_on_the_results": {"notes": ["Every transition is moved up by 0.14 eV, which makes the least direct gap 0.39 eV, as in HSE06. That is also its band gap.", "The transition across r²SCAN+rVV10's least direct gap, at the zone-boundary point k = (0, 1, 0), is weak: its Kane energy 2|p|²/m is 0.88 eV, as a mean over polarisations. The first transition at that point whose mean Kane energy is 1 eV or more lies 0.95 eV higher.", "Some polarisation reaches 1 per μm at 0.47 eV, and at 0.68 eV all of them do, a spread of 0.21 eV. The first polarisation lies perpendicular to the bc plane and the last at 33° from c, 60° apart.", "Up to 7 eV, the mean ε₂, smoothed, has a peak of 28 at 2.3 eV.", "Light of 589 nm lies above the direct gap, so the index there is the real part of a complex one, which we haven't tested and which can change fast with the wavelength. The mean index doesn't rise from 656 nm to 486, where it is 5.40 and 4.09, so it has no Abbe number.", "Sunlight (AM1.5G) offers 67.1 mA/cm² above the band gap of 0.39 eV, of which a film 500 nm thick on a mirror, with no reflection at its front, absorbs 62.0. With only the radiative loss of a perfect absorber with that gap, a film's efficiency would be 8.3%.", "Spin–orbit coupling, which is left out, narrows the least direct gap by 0.06 eV, and may move the onsets by as much.", "The onsets share the error of HSE06's gap. In our tests on 27 semiconductors to which it gave under 1 eV, HSE06 missed the measured gap by 0.2 eV on average.", "The remaining notes are on the crystal's structure and ground state.", "In r²SCAN+rVV10, a gap as narrow as this crystal's is often half the real one, or less."]}, "run_times": {"this_property": ["HSE06 single point with band energies, 3 runs (12 atoms, 60 k-points): from 56 s (bands at 5 k-points) to 59 s (bands at 4 k-points) on 16 vCPUs (AMD EPYC), summing to 2.9 min.", "r²SCAN+rVV10 single point with independent-particle optics (12 atoms, 96 k-points, 64 empty bands): 41 min on 4 vCPUs (AMD EPYC).", "r²SCAN+rVV10 single point with independent-particle optics (12 atoms, 96 k-points, 1 k-point for the optics, 21 empty bands): 16 s on 16 vCPUs (AMD EPYC).", "Together these used 3.6 vCPU-hours."]}}